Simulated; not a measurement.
{"material": "amorphous Ge₃₁Sb₁₁S₅₈", "family": "selector and phase-change alloys", "design": {"base": "S", "second": "Sb", "second_percent": 11, "third": "Ge", "third_percent": 31, "fourth": null, "fourth_percent": 0}, "nominal_atomic_percent": {"Ge": 31.0, "S": 58.0, "Sb": 11.0}, "method": "One cell of this glass, which learned potentials quenched from the melt and DFT then relaxed. One cell's values scatter about the glass's. The melts were cooled under a load, which was chosen to bring six trial glasses near their measured densities. So fast a quench leaves more disorder than a real glass has, and the composition may really crystallise or unmix. VASP then calculated the cells in r²SCAN+rVV10 at one k-point, without spin. A cell counts as relaxed if no force is over 0.15 eV/Å. A learned potential proposes how the ions follow a strain or a field, and directions in which it slides are pinned. That can leave one cell's modulus a fifth too high. The moduli are Voigt's averages, an upper bound. Neighbours are counted within 0.4 Å of the sum of their covalent radii but not across four-membered rings, and their means are over the atoms. The mean bond length averages each kind of bond's median. The formation energy is from the elements' crystals and molecules, whose runs had their own cutoff and k-meshes, with no correction. The electrons' responses are plain r²SCAN's. The spectrum is of independent electrons on a finer mesh, with the empty bands raised by HSE06's shift. Tauc's line is fitted where α is 100,000 to 400,000 per cm. The index is at 1550 nm, from that spectrum alone. The index leaves out the defects' absorption, below the Tauc gap or under 0.25 eV in r²SCAN. A nearly gapless cell's index can be a fifth from the others'.", "check_against_measurements": {"summary": "Against measurements on chalcogenide films and glasses, this method's mean error, and its root-mean-square error in a change, were: density 3% low and 4% (32 cases, and 1 with no value); Young's modulus 14% low and 20% (32 cases); index 7% high and 11% (18 cases); dielectric constant κ 4% high and 24% (8 cases, and 2 with no value); Tauc gap 22% low and 29% (27 cases). Over amorphous materials of all sorts, they were 1% high and 2% for 50 bond lengths, and 1% high and 13% for 53 coordination numbers. Between like materials the Tauc gap did no better than predicting no change. There were too few cases to judge dielectric constant κ. No formation energy or thermal conductivity was compared.", "properties": {"density": {"bar": "met", "least_change_taken_as_resolved": "10%"}, "Young's modulus": {"bar": "missed, with an error in a change of 20%, against a bar of 13% and 44% for predicting no change", "least_change_taken_as_resolved": "22%"}, "refractive index": {"bar": "missed, with an error in a change of 11%, against a bar of 3.5% and 22% for predicting no change", "least_change_taken_as_resolved": "13%"}, "mean bond length": {"bar": "missed, with an error in a change of 2.7% among films, against a bar of 2% and 22% for predicting no change", "least_change_taken_as_resolved": "4%"}, "mean coordination number": {"bar": "missed, with an error in a change of 13% (15% among films), against a bar of 10% and 69% for predicting no change", "least_change_taken_as_resolved": "17%"}}, "failed": {"Tauc gap, between like materials": "an error in a change of 29%, against a bar of 9% and 24% for predicting no change"}}, "atoms_in_the_cell": {"Ge": 30, "S": 56, "Sb": 10}, "density_g_per_cm3": 3.431, "youngs_modulus_gpa": 23.113, "mean_coordination": 2.708, "mean_bond_length_angstrom": 2.328, "formation_energy_ev_per_atom": -0.224, "static_dielectric_constant": 12.085, "refractive_index": 2.573, "tauc_gap_ev": 1.713, "bulk_modulus_gpa": 16.603, "shear_modulus_gpa": 9.114, "electronic_dielectric_constant": 6.598, "hse06_gap_between_levels_at_gamma_ev": 1.675, "failures": [], "structure_from_the_learned_potential": {"cubic_cell_side_angstrom": 13.565, "positions_angstrom": {"Ge": [[5.616, 4.718, 12.741], [11.328, 7.773, 2.189], [0.256, 2.46, 7.922], [7.587, 4.647, 4.432], [7.885, 4.354, 7.811], [9.238, 9.227, 2.712], [1.832, 9.24, 9.945], [5.471, 9.649, 9.269], [5.086, 11.015, 5.418], [2.575, 10.457, 2.683], [1.874, 2.035, 5.177], [13.061, 3.913, 3.125], [9.046, 8.714, 9.397], [1.252, 5.649, 5.965], [13.064, 8.281, 7.844], [4.333, 1.661, 13.221], [10.896, 1.467, 12.402], [1.687, 13.55, 1.293], [3.438, 11.97, 12.337], [1.264, 5.686, 9.067], [3.519, 7.955, 7.385], [12.833, 13.477, 6.767], [6.642, 6.329, 2.809], [7.132, 1.07, 4.704], [11.417, 4.689, 0.265], [10.933, 10.823, 7.348], [2.988, 9.001, 0.68], [4.301, 6.879, 0.98], [12.608, 6.343, 3.738], [12.996, 3.906, 10.983]], "S": [[2.305, 2.954, 7.389], [5.015, 13.125, 13.41], [12.542, 4.116, 8.741], [5.456, 9.012, 6.929], [8.788, 10.485, 8.031], [1.689, 4.102, 4.057], [12.436, 10.382, 8.87], [4.435, 6.142, 3.064], [1.355, 12.15, 13.145], [10.975, 12.924, 13.097], [6.183, 13.419, 3.091], [9.355, 10.339, 0.766], [11.475, 5.34, 11.71], [0.755, 7.448, 4.554], [7.675, 11.74, 11.584], [2.412, 2.01, 0.748], [0.162, 10.201, 2.768], [7.033, 0.09, 6.676], [3.486, 5.453, 13.075], [5.898, 2.93, 0.587], [11.004, 6.019, 5.448], [5.954, 3.479, 8.516], [3.582, 12.106, 6.802], [0.17, 7.516, 10.085], [1.528, 4.428, 11.006], [4.083, 2.187, 11.039], [6.035, 3.047, 4.647], [2.982, 12.628, 2.84], [11.488, 9.541, 5.621], [13.276, 0.515, 2.177], [3.532, 6.101, 6.256], [9.57, 1.233, 10.626], [8.992, 11.115, 3.971], [3.439, 9.524, 4.408], [10.683, 12.97, 6.796], [7.319, 5.935, 6.312], [13.501, 4.651, 0.937], [4.22, 9.889, 12.601], [9.378, 2.943, 6.916], [10.08, 9.05, 11.34], [7.035, 7.976, 9.921], [3.26, 12.354, 10.176], [8.712, 4.896, 9.796], [9.238, 1.077, 3.95], [12.917, 2.021, 5.861], [13.002, 1.882, 11.857], [1.779, 9.377, 7.509], [10.024, 6.174, 1.226], [10.15, 2.816, 0.463], [6.601, 6.502, 0.442], [0.044, 0.399, 8.786], [10.279, 7.27, 8.271], [7.123, 8.478, 3.226], [0.476, 12.187, 5.446], [3.795, 7.798, 9.652], [1.086, 8.019, 0.042]], "Sb": [[7.017, 3.338, 10.736], [10.078, 3.674, 4.684], [12.445, 12.225, 3.568], [5.223, 0.238, 9.925], [12.711, 9.48, 0.517], [9.97, 12.323, 10.891], [7.923, 9.474, 12.495], [9.53, 7.975, 6.008], [4.632, 0.723, 7.084], [8.437, 12.835, 2.276]]}}, "structure_relaxed_by_dft": {"cubic_cell_side_angstrom": 13.595, "positions_angstrom": {"Ge": [[5.826, 4.785, 12.819], [11.416, 7.897, 2.262], [0.282, 2.476, 8.023], [7.584, 4.559, 4.407], [7.896, 4.302, 7.857], [9.272, 9.211, 2.68], [1.825, 9.405, 9.824], [5.547, 9.762, 9.138], [5.091, 11.105, 5.317], [2.495, 10.578, 2.539], [1.879, 2.058, 5.23], [13.081, 3.988, 3.245], [9.066, 8.626, 9.455], [1.27, 5.685, 6.087], [13.131, 8.251, 7.805], [4.186, 1.704, 13.155], [10.927, 1.427, 12.509], [1.534, 0.094, 1.236], [3.189, 12.059, 12.256], [1.448, 5.639, 9.304], [3.544, 8.025, 7.31], [12.818, 13.526, 6.811], [6.862, 6.044, 2.546], [7.139, 0.979, 4.688], [11.475, 4.665, 0.389], [10.956, 10.788, 7.373], [2.84, 8.947, 0.68], [4.959, 7.586, 0.796], [12.726, 6.482, 3.783], [13.097, 3.976, 11.217]], "S": [[2.349, 2.912, 7.491], [4.81, 13.165, 13.333], [12.782, 4.227, 8.931], [5.474, 9.056, 6.796], [8.843, 10.458, 8.145], [1.698, 4.149, 4.174], [12.478, 10.355, 8.883], [4.687, 6.177, 2.652], [1.12, 12.318, 13.104], [10.972, 12.929, 13.281], [6.152, 13.361, 3.077], [9.089, 10.294, 0.736], [11.473, 5.349, 11.867], [0.805, 7.535, 4.715], [7.603, 11.677, 11.648], [2.274, 2.099, 0.652], [0.013, 10.351, 2.744], [7.051, 0.023, 6.685], [4.097, 6.144, 12.748], [5.714, 2.922, 0.578], [11.025, 6.018, 5.436], [5.932, 3.487, 8.556], [3.582, 12.183, 6.758], [0.267, 7.559, 10.057], [1.542, 4.651, 11.46], [4.002, 2.245, 10.963], [6.037, 2.944, 4.627], [2.852, 12.763, 2.767], [11.422, 9.489, 5.636], [13.187, 0.634, 2.184], [3.572, 6.117, 6.281], [9.615, 1.089, 10.726], [9.078, 11.09, 3.94], [3.529, 9.628, 4.193], [10.68, 12.954, 6.835], [7.315, 5.846, 6.299], [13.565, 4.554, 1.03], [3.819, 9.958, 12.446], [9.461, 2.948, 6.965], [9.957, 8.881, 11.465], [6.988, 7.961, 9.812], [3.129, 12.476, 10.076], [8.711, 4.817, 9.853], [9.234, 1.001, 3.928], [12.933, 2.075, 5.968], [13.037, 1.882, 11.941], [1.768, 9.407, 7.355], [10.22, 6.064, 1.607], [10.166, 2.807, 0.51], [7.531, 5.749, 0.372], [13.562, 0.411, 8.854], [10.329, 7.192, 8.351], [7.433, 8.119, 3.364], [0.44, 12.272, 5.456], [3.828, 8.016, 9.579], [0.859, 7.981, 0.183]], "Sb": [[6.958, 3.295, 10.817], [10.084, 3.705, 4.718], [12.383, 12.35, 3.608], [5.165, 0.249, 9.973], [12.651, 9.575, 0.488], [9.964, 12.232, 11.085], [7.709, 9.332, 12.476], [9.458, 7.879, 6.128], [4.681, 0.73, 7.112], [8.415, 12.812, 2.246]]}}, "run_times": ["melt and quench on a learned NEP in LAMMPS, and an anneal on PET-MAD-S 1.6, 6 runs (96 to 104 atoms): 959 to 1,275 s each on 4 vCPUs (AMD EPYC).", "r²SCAN+rVV10 relaxation in VASP, 6 runs (96 to 104 atoms): 670 to 1,563 s each on 16 vCPUs (AMD EPYC, Intel Xeon).", "r²SCAN response to a field in VASP, 4 runs (96 to 104 atoms): 1,058 to 2,981 s each on 16 vCPUs (AMD EPYC, Intel Xeon).", "r²SCAN+rVV10 force constants in VASP, 3 runs (96 to 104 atoms): 518 to 879 s each on 16 vCPUs (AMD EPYC, Intel Xeon).", "r²SCAN+rVV10 elastic constants in VASP, 6 runs (96 to 104 atoms): 636 to 1,156 s each on 16 vCPUs (AMD EPYC, Intel Xeon).", "HSE06 levels in VASP, 4 runs (96 to 104 atoms): 107 to 176 s each on 16 vCPUs (AMD EPYC, Intel Xeon).", "r²SCAN optical spectrum in VASP, 4 runs (96 to 104 atoms): 439 to 710 s each on 16 vCPUs (AMD EPYC, Intel Xeon).", "r²SCAN+rVV10 force constants in VASP, with no result: 514 s on 16 vCPUs (AMD EPYC)."]}